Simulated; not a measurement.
{"formula": "Y2(SO4)3", "space_group": "Pbcn", "property": "electric field gradients and quadrupole couplings", "method": {"name": "r²SCAN", "program": "dft", "known_error": "In our tests on 74 crystals, 83 quadrupole couplings of various elements lay typically 10% from the measured ones, and within 25% four times in five, though small ones can be far off."}, "notes": ["The gradients are for atoms at rest. Vzz is the tensor's principal value of largest size. A coupling is the size of eQVzz/h, for the isotope's tabulated quadrupole moment Q (Stone, IAEA, INDC(NDS)-0833, 2021). A site's number counts its element's sites in the structure's order.", "The remaining notes are on the crystal's structure and ground state.", "The gap in r²SCAN is typically 20 to 30% too narrow, by our tests."], "caution": "Some of these results are doubtful; see the notes after them.", "values": {"sites": {"Y": {"Vzz_1e21_V_per_m2": 2.28, "asymmetry": 0.35}, "S1": {"Vzz_1e21_V_per_m2": 0.46, "asymmetry": 0.02, "isotope": "33S", "quadrupole_coupling_size_MHz": 0.768, "highest_NQR_line_MHz": 0.384}, "S2": {"Vzz_1e21_V_per_m2": 0.57, "asymmetry": 0.88, "isotope": "33S", "quadrupole_coupling_size_MHz": 0.957, "highest_NQR_line_MHz": 0.536}, "O1": {"Vzz_1e21_V_per_m2": 14.0, "asymmetry": 0.0, "Vzz_axis": "towards a neighbouring S", "isotope": "17O", "quadrupole_coupling_size_MHz": 8.67, "highest_NQR_line_MHz": 2.6}, "O2": {"Vzz_1e21_V_per_m2": 14.0, "asymmetry": 0.0, "Vzz_axis": "towards a neighbouring S", "isotope": "17O", "quadrupole_coupling_size_MHz": 8.67, "highest_NQR_line_MHz": 2.6}, "O3": {"Vzz_1e21_V_per_m2": 13.9, "asymmetry": 0.02, "Vzz_axis": "towards a neighbouring S", "isotope": "17O", "quadrupole_coupling_size_MHz": 8.63, "highest_NQR_line_MHz": 2.59}, "O4": {"Vzz_1e21_V_per_m2": 13.9, "asymmetry": 0.03, "Vzz_axis": "towards a neighbouring S", "isotope": "17O", "quadrupole_coupling_size_MHz": 8.6, "highest_NQR_line_MHz": 2.58}, "O5": {"Vzz_1e21_V_per_m2": 13.9, "asymmetry": 0.02, "Vzz_axis": "towards a neighbouring S", "isotope": "17O", "quadrupole_coupling_size_MHz": 8.6, "highest_NQR_line_MHz": 2.58}, "O6": {"Vzz_1e21_V_per_m2": 13.9, "asymmetry": 0.02, "Vzz_axis": "towards a neighbouring S", "isotope": "17O", "quadrupole_coupling_size_MHz": 8.62, "highest_NQR_line_MHz": 2.59}}}, "structure": {"cell": {"a": 12.822, "b": 9.248, "c": 9.335}, "sites": [["Y", "8d", 0.1177, 0.2494, 0.037], ["S", "4c", 0, 0.9667, 0.25], ["S", "8d", 0.1459, 0.3943, 0.3871], ["O", "8d", 0.0413, 0.3377, 0.4203], ["O", "8d", 0.0574, 0.1255, 0.8512], ["O", "8d", 0.0751, 0.058, 0.1722], ["O", "8d", 0.1472, 0.4477, 0.9057], ["O", "8d", 0.1733, 0.3595, 0.2378], ["O", "8d", 0.222, 0.3279, 0.4853]], "relaxed_in": "r²SCAN", "starting_structure": "a calculated one from the Materials Project"}, "ground_state": {"method": "r²SCAN", "program": "dft", "energy_above_hull_meV_per_atom": 0, "magnetic_order": "none"}, "notes_on_the_results": {"notes": ["By Löwdin's projections, O1's p orbital along the axis of Vzz holds 1.45 electrons, and the two across it 1.79 each on average; O2's p orbital along the axis of Vzz holds 1.45 electrons, and the two across it 1.79 each on average; O3's p orbital along the axis of Vzz holds 1.45 electrons, and the two across it 1.79 each on average. These counts move charge from anions to cations, so they compare only between sites with like neighbours, and to about 0.03 electron. In our tests such counts followed large changes of a gradient, but not always those of about 10%.", "Where the asymmetry is near 1, Vzz's sign and axis say little."]}, "run_times": {"this_property": ["r²SCAN single point with electric field gradients (68 atoms, 36 k-points): 23 s on 16 vCPUs (AMD EPYC).", "r²SCAN single point (68 atoms, 36 k-points): 44 s on 16 vCPUs (AMD EPYC).", "Together these used 18 vCPU-minutes."]}}